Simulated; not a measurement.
{"formula": "BaSrPd2Ga2", "space_group": "P-3m1", "property": "optical response and colour of a metal", "method": {"name": "r²SCAN", "program": "dft", "known_error": "In our tests on 21 metals, its reflectance near 633 nm missed the measured one by 4 percentage points in the median, but by 19 to 28 in copper, TiN and AuAl₂, and in an earlier test by 38 in VN."}, "notes": ["The spectrum is that of independent particles, without local fields or spin–orbit coupling. The free electrons' damping isn't calculated, but taken as 0.1 eV. The transitions between bands are smeared by 0.1 eV, and their lifetimes, which would smooth peaks and dips, are left out.", "The lowest plasmon is taken as the first energy at which ε₁ rises through zero with an ε₂ under 2, or under 5 if that zero is sharp. The strongest peak of energy loss can lie far higher."], "structure": {"cell": {"a": 4.385, "c": 9.301}, "sites": [["Ba", "1a", 0, 0, 0], ["Sr", "1b", 0, 0, 0.5], ["Pd", "2d", "1/3", "2/3", 0.2631], ["Ga", "2d", "1/3", "2/3", 0.7374]], "relaxed_in": "r²SCAN", "starting_structure": "a calculated one from the Alexandria database"}, "values": {"unscreened_plasma_energy_of_free_electrons_eV": 4.46, "least_unscreened_plasma_energy_over_polarisations_eV": 2.8, "polarisation_of_plasmon_and_onset": "across c", "lowest_plasmon_eV": 6.23, "interband_onset_eV": null, "reflectance_percent": {"450 nm": 52, "550 nm": 63, "633 nm": 63, "650 nm": 63}, "permittivity_at_633_nm": {"ε1": -9.6, "ε2": 8.2}, "dip_in_reflectance": {"wavelength_nm": 410, "reflectance_percent": 33}, "interband_ε2": {"0.5 eV": 90, "0.75 eV": 39, "1 eV": 16, "1.25 eV": 19, "1.5 eV": 14, "2 eV": 7.4, "3 eV": 5.7, "5 eV": 2.6}, "plasmonic_quality_−ε1/ε2_at_633_nm": 1.2, "colour_CIELAB": {"L*": 83, "a*": -5, "b*": 11, "C*": 12}, "sunlight_absorbed_by_an_opaque_piece_percent": 35, "daylight_through_a_10_nm_film_percent": 45, "width_of_hyperbolic_range_eV": 0.0, "absorption_of_a_small_sphere_in_water_um2_per_um3": {"400 to 700 nm": 34, "700 to 1350 nm": 7.9}, "mean_interband_ε2_from_800_to_2500_nm": 31}, "ground_state": {"method": "r²SCAN", "program": "dft", "energy_above_hull_meV_per_atom": 55, "magnetic_order": "none"}, "notes_on_the_results": {"notes": ["A reflectance is a flat surface's at normal incidence, and the colour is that of its mirror reflection in daylight. They and ε are means over polarisations. The film is free-standing, and the sunlight is AM1.5G. The sphere is far smaller than the wavelength, and a value for a range is a mean over photon energy. The dip is the lowest clear local minimum from 390 to 750 nm, and its place is only rough.", "The crystal is so anisotropic that the film is calculated from the whole tensor of ε, and not from its mean. The film's value is the daylight that passes through flat grains which are much wider than the wavelength, averaged over all their orientations, for unpolarised light that falls face on. A single crystal 10 nm thick would pass 41 to 50%, depending on its orientation. A film whose grains are far smaller than its thickness would pass 47%, by Bruggeman's effective medium. We haven't tested either model of the grains against a measured film, and grains of a size between them can give a value outside both.", "The free electrons' plasma energy is 4.46 eV (5.1 across c and 2.8 along c). The plasmon is given for light polarised across c, where the crystal conducts best. That polarisation's ε₁ first rises through zero at 3.01 eV, but with an ε₂ of 4.3 that is too damped to count as a plasmon. With such a loss a zero counts only if its width is under a fifth of its energy, and this one's width is 1.09 eV. The lowest zero that is sharp, or has little loss, is the plasmon at 6.23 eV. By axis, the lowest plasmons are: 6.23 eV (a zero at 3.01 eV is too damped) across c and none under 8 eV (a zero at 1.67 eV is too damped) along c.", "Up to 8 eV, the mean ε₂ of the transitions between bands has local peaks of 7.5 at 3.3 eV and 3.7 at 7.2 eV. For light polarised across c, the ε₂ of the transitions between bands is already over 1 at 0.3 eV, the lowest energy that is looked at, so no onset is given. A clear window, in which it stays under 1 just above the plasmon, is looked for only where the plasmon lies under 5 eV.", "At 633 nm, by axis, ε is −15 + 8.9i across c and 1.9 + 6.7i along c. Depending on the polarisation, it reflects 79% across c and 31% along c, a contrast of 48 points.", "Between 0.5 and 5 eV, a small sphere of it in water absorbs with its most prominent peak at 2.74 eV, where its cross-section for each volume is 89 μm² per μm³ and ε is −3.4 + 2.4i for the polarisation that absorbs most. The sphere's plasmon needs ε₁ near −3.5 and a small ε₂.", "From 4.85 eV to 6.23 eV, ε₁ is negative for one polarisation and positive for another, and that is the widest of several such stretches. But to count as hyperbolic it has to be larger in size than ε₂ in both, and no such range is 0.05 eV wide. Within that stretch it comes nearest at 5.56 eV, where ε is −0.85 + 2.4i across c and 1.4 + 2.2i along c."]}, "run_times": {"this_property": ["r²SCAN single point with independent-particle optics (6 atoms, 450 k-points, 106 bands, k·p interpolation between the k-points): 50 s on 4 vCPUs (AMD EPYC)."]}}